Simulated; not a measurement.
{"formula": "Cs2Y2US6", "space_group": "C2/m", "property": "Bader charges", "method": {"name": "r²SCAN+rVV10, with Bader's analysis of the density", "program": "our DFT code", "known_error": "In our tests on over 100 crystals, our DFT code's and VASP's mean charges of an element differed by 0.01 e in the median, and by about 0.3 e at most, in perchlorates, where our DFT code's match a calculation with all the electrons."}, "notes": ["A Bader charge is not an oxidation state: in a salt it's usually smaller, and in an alloy it also counts how the atoms share the space.", "Our own script averages the atoms' charges, and gives any maximum of the density on a bond between two like atoms of a non-metal or metalloid to those atoms.", "The values leave out spin–orbit coupling.", "The remaining notes are on the crystal's structure and ground state.", "A partly filled 5f shell has several states in r²SCAN, and a calculation can end in one that is up to 0.1 eV per atom above the lowest, with another gap and another ranking of the magnetic orders.", "The ground state's moments on uranium are the spins alone, without the orbital moments that spin–orbit coupling brings. The real moments on uranium, and their order, may be quite different, or they may vanish.", "r²SCAN puts the filled 5f levels of uranium too high and the empty ones too low, so the real gap may be much wider than r²SCAN's.", "With spin–orbit coupling a gap in r²SCAN+rVV10 is usually too narrow, so it needn't be nearer the real one than the gap without.", "r²SCAN+rVV10 can choose the wrong magnetic order, or give one to a crystal that really has none."], "caution": "The crystal's structure or ground state is in some doubt; see the notes after the results.", "values": {"mean_charges_e": {"Cs": 0.82, "Y": 2.03, "U": 2.14, "S": -1.31}, "mean_basin_volumes_Å3": {"Cs": 37.4, "Y": 14.6, "U": 19.7, "S": 33.6}}, "structure": {"cell": {"a": 6.96, "b": 12.091, "c": 8.495, "beta": 106.2}, "sites": [["Cs", "4g", 0, 0.1682, 0], ["Y", "4h", 0, 0.3333, 0.5], ["U", "2c", 0, 0, 0.5], ["S", "4i", 0.2686, 0, 0.3216], ["S", "8j", 0.225, 0.1657, 0.6787]], "relaxed_in": "r²SCAN+rVV10", "starting_structure": "a calculated one from the Alexandria database"}, "ground_state": {"method": "r²SCAN+rVV10", "program": "our DFT code", "energy_above_hull_meV_per_atom": 0, "magnetic_order": "antiferromagnetic"}, "notes_on_the_results": {"notes": ["The basins leave out 5% of the cell, where the density is under 0.001 electrons per bohr³.", "The remaining notes are on the crystal's structure and ground state.", "In its magnetic order, a distortion strains the crystal by up to 0.3%, which is averaged out in the structure that is given."]}, "run_times": {"this_property": ["Our DFT code, r²SCAN+rVV10 single point with Bader charges (22 atoms, 64 k-points, spin-polarised): 4.7 min on 16 vCPUs (AMD EPYC)."]}}